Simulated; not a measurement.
{"formula": "Rb2ZnBr4", "space_group": "P2_1/c", "property": "band gap", "method": {"name": "HSE06, without phonons or spin–orbit coupling, but for the values that name the coupling", "program": "dft", "known_error": "In our tests on ten ionic halides to which it gave 4 to 6 eV, HSE06 was 1.1 to 2.6 eV narrower than the measured band gap."}, "values": {"band_gap_eV": 5.07, "gap_type": "direct", "valence_top_at": "Γ", "conduction_bottom_at": "Γ", "least_direct_gap_eV": 5.07, "band_gap_with_spin_orbit_eV": 4.98}, "structure": {"cell": {"a": 7.487, "b": 9.576, "c": 15.439, "beta": 120.88}, "sites": [["Rb", "4e", 0.1035, 0.0104, 0.3253], ["Rb", "4e", 0.3409, 0.1186, 0.1065], ["Zn", "4e", 0.3272, 0.7246, 0.0777], ["Br", "4e", 0.1012, 0.6875, 0.6332], ["Br", "4e", 0.2169, 0.6691, 0.4165], ["Br", "4e", 0.344, 0.0241, 0.5813], ["Br", "4e", 0.3304, 0.1897, 0.8041]], "relaxed_in": "r²SCAN+rVV10", "starting_structure": "a calculated one from the Materials Project"}, "ground_state": {"method": "r²SCAN+rVV10", "program": "dft", "energy_above_hull_meV_per_atom": 0, "band_gap_eV": 4.39, "magnetic_order": "none"}, "notes_on_the_results": {"notes": ["The gap with spin–orbit coupling is HSE06's, less the 0.09 eV that the coupling takes from the gap in r²SCAN on this structure."]}, "run_times": {"this_property": ["HSE06 single point with band energies (28 atoms, 6 k-points, bands at 6 k-points): 39 s on 32 vCPUs (AMD EPYC).", "r²SCAN single point (28 atoms, 12 k-points): 18 s on 4 vCPUs (AMD EPYC).", "r²SCAN single point (28 atoms, 40 k-points): 16 s on 16 vCPUs (AMD EPYC).", "r²SCAN single point with band energies, 2 runs (28 atoms, 12 k-points): 11 s (bands at 5 k-points) and 25 s (bands at 55 k-points) on 16 vCPUs (AMD EPYC).", "r²SCAN+SOC single point with band energies (28 atoms, 12 k-points, with a search for the band edges over many further k-points): 30 s on 16 vCPUs (AMD EPYC).", "Together these used 44 vCPU-minutes.", "Of these, the runs added for a study of the band edges with spin–orbit coupling (methods run: r²SCAN, r²SCAN+SOC) used 23 vCPU-minutes.", "A calculation may also rest on runs that weren't added for it."]}}